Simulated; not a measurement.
{"material": "AlN with B on 8.33% of the cation sites, stress-free", "series": ["AlN with 4 X on cation sites, in a cell of 48 formula units, stress-free: the element X changes", "AlN with n B on cation sites, in a cell of 48 formula units, stress-free: the number n changes", "Wurtzites with 4 B on cation sites, in a cell of 48 formula units, stress-free: the host changes", "AlN with 4 B on cation sites, in a cell of 48 formula units, stress-free: the dopants' arrangement changes"], "method": "Plane-wave PAW DFT in our DFT code, with static nuclei, in a neutral periodic cell of 48 formula units, Al44B4N48. Structures were searched with the learned potential PET-MAD, which also proposed the steps, and relaxed on r²SCAN+rVV10's forces at the k-point (¼, ¼, ¼). Values in r²SCAN, PBEsol and LDA are each relaxed again in that functional, on its own lattice, and HSE06's are single points on the r²SCAN+rVV10 structures. Energies, gaps and charges are taken on four k-points that include Γ, after a search for lower electronic states, which also tries spin in the main method, and in the others if the gap is narrow. A gap is between the last filled and the first empty level there, a defect's included. The smooth cutoff is centred at 570 eV, or 510 eV in HSE06. The cell's size and c/a are free, and it keeps its hexagonal shape. The cations are in one fixed quasi-random arrangement. Coordinations are Hoppe's effective ones, with their weighted bond lengths. The dopants' and vacancies' sites aren't searched again in the reversed state, so it can differ in energy. Uniform reversal is a climbing elastic band on which the columns of atoms along c are held in step. The atoms are otherwise free. A barrier is its top over the starting state. That top wasn't tested for a second unstable direction, so a lower way may lie beside it. The polarisation is half the charge that a reversal moves along c, by Berry phases. Those phases, and the images' and the reversed state's energies, are at (¼, ¼, ¼). The steepest slope is the field along c at which the band's own path would run downhill throughout. Nothing is relaxed in a field, so it only estimates the intrinsic coercive field. Real films switch by nuclei and moving walls, at lower fields. The free path holds no atoms, and its barrier depends on the cell's size. It was searched with PET-MAD, on which its way between the saddles rests. The other methods have only the saddle that is highest in the main one.", "known_errors": ["The checks against measurements give mean differences, for r²SCAN+rVV10 unless another method is named. Our marks were set beforehand. A value's is in brackets, and changes between compositions or stresses have to be within 50% of their size, with 80% going the right way.", "The polarisation, against the remanent one of AlScN, AlBN, AlYN, AlGdN, GaScN and ZnMgO films: 7% off on 15 values (mark 10%); the changes are 37% off; 6 of 6 go the right way. This met our marks.", "The steepest slope of a uniform reversal's energy against its polarisation, in stress-free cells, against alloy films' coercive fields: 4.0 times as large on 9 values (mark 50%). This missed our marks. In clamped AlScN it's 6 times. Films switch by nuclei and moving walls.", "That slope's relative changes, against those of coercive fields: the changes are 39% off; 12 of 14 go the right way. This met our marks.", "Barriers have no measured values. Other dopants weren't checked, nor the effects of vacancies.", "VASP's r²SCAN+rVV10 differs by 1% on 6 barriers (of 228 meV per formula unit on average).", "In undoped crystals, on 24 barriers (of 409 meV per formula unit on average), the differences from the RPA are 3% for r²SCAN+rVV10, 4% for r²SCAN, 8% for PBEsol, 4% for LDA and 2% for HSE06.", "The free path is searched twice, the second time harder, and the lower sound one is kept. ", "Our DFT code warns that the Berry phases' mesh is coarse, but 2×2×4 k-points changed 7 polarisations by 0.2% at most.", "Another quasi-random arrangement of the dopants changed 12 uniform barriers by 4% on average, and 19 meV per formula unit at most."], "starting_state": {"r²SCAN+rVV10": {"a_A": 3.061, "c_A": 4.906, "c_over_a": 1.603, "mean_u": 0.3816, "least_and_most_buckling_of_a_column_A": [0.53, 0.71], "volume_per_cation_site_A3": 19.91, "by_element": {"Al": {"coordination": 4.0, "bond_A": 1.883, "bader_charge_e": 2.5}, "B": {"coordination": 4.0, "bond_A": 1.66, "bader_charge_e": 2.19}, "N": {"coordination": 3.8, "bond_A": 1.851, "bader_charge_e": -2.47}}}, "gap_eV": {"r²SCAN+rVV10": 4.94, "HSE06": 5.69}}, "uniform_reversal": {"by the layered hexagonal structure": {"motion": "Each buckled layer flattens, and buckles the other way.", "barrier_meV_per_formula_unit": {"r²SCAN+rVV10": 271.2, "r²SCAN": 278.1, "PBEsol": 243.7, "LDA": 245.9, "HSE06": 271.2}, "polarisation_uC_per_cm2": {"r²SCAN+rVV10": 138.9, "r²SCAN": 138.6, "PBEsol": 137.7, "LDA": 139.9}, "steepest_slope_as_a_field_there_and_back_MV_per_cm": {"r²SCAN+rVV10": [33.1, 33.0], "r²SCAN": [33.7, 33.6], "PBEsol": [29.8, 29.8], "LDA": [30.7, 30.6]}, "reversed_state's_energy_meV_per_formula_unit": {"r²SCAN+rVV10": 0.0, "r²SCAN": 0.0, "PBEsol": 0.0, "LDA": 0.0}, "r²SCAN+rVV10": {"anions'_mean_travel_against_the_cations_A": 1.162, "effective_charge_of_an_anion_over_that_travel_e": -2.97, "images": {"charge_switched_uC_per_cm2": [0.0, 8.1, 19.1, 35.5, 60.4, 95.4, 137.9, 182.0, 217.2, 242.5, 258.8, 269.7, 277.7], "energy_meV_per_formula_unit": [0.0, 18.1, 62.3, 126.6, 199.4, 254.4, 271.6, 254.0, 199.6, 125.6, 61.5, 18.0, 0.0], "largest_force_left_eV_per_A": 0.08}}, "top": {"r²SCAN+rVV10": {"a_A": 3.203, "c_A": 4.285, "c_over_a": 1.338, "mean_u": 0.4992, "least_and_most_buckling_of_a_column_A": [0.0, 0.01], "volume_per_cation_site_A3": 19.03, "by_element": {"Al": {"coordination": 4.3, "bond_A": 1.92, "bader_charge_e": 2.52}, "B": {"coordination": 3.0, "bond_A": 1.553, "bader_charge_e": 2.26}, "N": {"coordination": 3.6, "bond_A": 1.839, "bader_charge_e": -2.5}}}, "gap_eV": {"r²SCAN+rVV10": 3.68, "HSE06": 4.4}}}}, "lowest_free_path_found": {"search": "PET-MAD relaxed 10 paths, towards 1 reversed state. The one that was kept, by its r²SCAN+rVV10 top, began as the route by the layered hexagonal structure, taken by single columns. It has 25 high summits in PET-MAD, of which r²SCAN+rVV10 refined 1.", "barrier_meV_per_formula_unit": {"r²SCAN+rVV10": 85.0, "r²SCAN": 81.2, "PBEsol": 83.5, "LDA": 87.0, "HSE06": 81.9}, "r²SCAN+rVV10": {"barrier_eV_per_cell": 4.08, "barrier_over_the_lowest_uniform_one": 0.31, "columns_at_the_top": {"under a fifth of the way": 7, "on their way": 1, "over four fifths of the way": 16}}, "top": {"r²SCAN+rVV10": {"a_A": 3.07, "c_A": 4.978, "c_over_a": 1.621, "mean_u": 0.5427, "least_and_most_buckling_of_a_column_A": [-0.69, 0.73], "volume_per_cation_site_A3": 20.32, "by_element": {"Al": {"coordination": 3.9, "bond_A": 1.878, "bader_charge_e": 2.5}, "B": {"coordination": 4.0, "bond_A": 1.652, "bader_charge_e": 2.2}, "N": {"coordination": 3.8, "bond_A": 1.845, "bader_charge_e": -2.48}}}, "gap_eV": {"r²SCAN+rVV10": 4.48, "HSE06": 5.22}}}, "changes": {"from": "AlN, stress-free", "the barrier to uniform reversal by the layered hexagonal structure, in meV per formula unit": {"r²SCAN+rVV10": 45.0, "r²SCAN": 43.3, "PBEsol": 49.2, "LDA": 51.8, "HSE06": 47.6, "methods_agree_on_the_sign": "yes"}, "the barrier on the lowest free path found, in meV per formula unit": {"r²SCAN+rVV10": -10.0, "r²SCAN": -10.2, "PBEsol": -9.0, "LDA": -9.0, "HSE06": -10.1, "methods_agree_on_the_sign": "yes"}, "the polarisation that reverses by the layered hexagonal structure, in μC/cm²": {"r²SCAN+rVV10": 3.9, "r²SCAN": 3.9, "PBEsol": 3.9, "LDA": 3.9, "methods_agree_on_the_sign": "yes"}}, "r²SCAN+rVV10_structure_at_the_top_by_the_layered_hexagonal_structure": {"cell_A": [[9.608, 0.0, 0.0], [0.0, 11.094, 0.0], [0.0, 0.0, 8.57]], "fractional_positions": {"Al": "0.9989 0.9979 0.9715; 0.1661 0.2501 0.9697; 0.9983 0.1671 0.2249; 0.1697 0.4172 0.2183; 0.0066 0.9997 0.4694; 0.1751 0.2465 0.4708; 0.0005 0.1665 0.7161; 0.1798 0.4165 0.7199; 0.0003 0.4999 0.9677; 0.1685 0.7485 0.9716; 0.9954 0.6664 0.2245; 0.1720 0.9172 0.2179; 0.0072 0.5019 0.4723; 0.1770 0.7467 0.4687; 0.0026 0.6683 0.7159; 0.1738 0.9170 0.7225; 0.3349 0.9998 0.9704; 0.5009 0.2551 0.9799; 0.3351 0.1612 0.2172; 0.4955 0.4252 0.2201; 0.4908 0.2549 0.4650; 0.3367 0.1690 0.7259; 0.3395 0.4958 0.9738; 0.5044 0.7477 0.9633; 0.3406 0.6617 0.2155; 0.5007 0.9123 0.2166; 0.4961 0.7457 0.4768; 0.3391 0.6553 0.7232; 0.4952 0.9186 0.7237; 0.6668 0.0011 0.9703; 0.8325 0.2527 0.9708; 0.6648 0.1687 0.2259; 0.8289 0.4267 0.2266; 0.6570 0.0031 0.4711; 0.8319 0.2534 0.4709; 0.6619 0.1750 0.7167; 0.8258 0.4176 0.7148; 0.6636 0.5022 0.9697; 0.8291 0.7477 0.9635; 0.8269 0.9115 0.2266; 0.6502 0.5038 0.4734; 0.8279 0.7475 0.4778; 0.6603 0.6631 0.7185; 0.8320 0.9178 0.7147", "B": "0.3346 0.9980 0.4707; 0.4975 0.4158 0.7263; 0.3364 0.4974 0.4626; 0.6669 0.6668 0.2241", "N": "0.9995 0.9956 0.2269; 0.1689 0.2494 0.2273; 0.0001 0.1695 0.4678; 0.1955 0.4264 0.4745; 0.0023 0.9983 0.7133; 0.1682 0.2493 0.7124; 0.9995 0.1656 0.9725; 0.1645 0.4155 0.9635; 0.0022 0.4984 0.2270; 0.1718 0.7495 0.2268; 0.0009 0.6717 0.4648; 0.1950 0.9263 0.4713; 0.0026 0.4997 0.7122; 0.1730 0.7463 0.7127; 0.9999 0.6672 0.9750; 0.1633 0.9137 0.9684; 0.3362 0.9971 0.1965; 0.4983 0.2511 0.2289; 0.3359 0.1400 0.4720; 0.4720 0.4283 0.4477; 0.3355 0.0041 0.7438; 0.4961 0.2753 0.7147; 0.3352 0.1722 0.9704; 0.5082 0.4159 0.9966; 0.3273 0.5013 0.1962; 0.5243 0.7375 0.2257; 0.3358 0.6386 0.4703; 0.4728 0.9241 0.4667; 0.3615 0.4854 0.7409; 0.4933 0.7532 0.7138; 0.3362 0.6677 0.9683; 0.5057 0.9125 0.9727; 0.6644 0.0017 0.2266; 0.8304 0.2558 0.2208; 0.6621 0.1725 0.4743; 0.8276 0.4223 0.4721; 0.6626 0.0035 0.7142; 0.8342 0.2510 0.7202; 0.6644 0.1680 0.9676; 0.8313 0.4209 0.9686; 0.6668 0.5284 0.2261; 0.8069 0.7374 0.2205; 0.6636 0.6670 0.4970; 0.8304 0.9163 0.4685; 0.6383 0.4827 0.7157; 0.8359 0.7502 0.7200; 0.6660 0.6641 0.9440; 0.8319 0.9159 0.9722"}}, "run_times": ["one route's r²SCAN+rVV10 relaxations and elastic bands in our DFT code, with starts and steps from PET-MAD (96 atoms): 584 s on 4 vCPUs (AMD EPYC).", "a search for paths with PET-MAD, and its r²SCAN+rVV10 saddles in our DFT code (96 atoms): 2,741 s on 8 vCPUs (AMD EPYC).", "a search for paths with PET-MAD, and its r²SCAN+rVV10 saddles in our DFT code (96 atoms): 4,140 s on 16 vCPUs (AMD EPYC).", "r²SCAN+rVV10 single points in our DFT code, with a search for lower electronic states and Bader charges (96 atoms): 222 s on 16 vCPUs (AMD EPYC).", "the phases, bands and saddle relaxed again in r²SCAN, in our DFT code, with steps from PET-MAD (96 atoms): 299 s on 8 vCPUs (AMD EPYC).", "r²SCAN single points in our DFT code, with a search for lower electronic states (96 atoms): 49 s on 16 vCPUs (AMD EPYC).", "the phases, bands and saddle relaxed again in PBEsol, in our DFT code, with steps from PET-MAD (96 atoms): 295 s on 8 vCPUs (AMD EPYC).", "PBEsol single points in our DFT code, with a search for lower electronic states (96 atoms): 29 s on 16 vCPUs (AMD EPYC).", "the phases, bands and saddle relaxed again in LDA, in our DFT code, with steps from PET-MAD (96 atoms): 243 s on 8 vCPUs (AMD EPYC).", "LDA single points in our DFT code, with a search for lower electronic states (96 atoms): 34 s on 16 vCPUs (AMD EPYC).", "HSE06 single points in our DFT code, with a search for lower electronic states (96 atoms): 49 s on one H200.", "r²SCAN+rVV10 single points in our DFT code, with a search for lower electronic states and Berry phases (96 atoms): 83 s on 8 vCPUs (AMD EPYC).", "r²SCAN single points in our DFT code, with a search for lower electronic states and Berry phases (96 atoms): 78 s on 16 vCPUs (AMD EPYC).", "PBEsol single points in our DFT code, with a search for lower electronic states and Berry phases (96 atoms): 51 s on 16 vCPUs (AMD EPYC).", "LDA single points in our DFT code, with a search for lower electronic states and Berry phases (96 atoms): 45 s on 16 vCPUs (AMD EPYC)."]}